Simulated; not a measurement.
{"formula": "Fr2TlYCl6", "space_group": "Fm-3m", "property": "effective masses", "method": {"name": "r²SCAN+rVV10 without spin–orbit coupling or phonons, as the bare bands' conductivity masses, averaged over each edge's carriers at 300 K", "program": "The DFT code and BoltzTraP2 26.3.1", "known_error": "Without spin–orbit coupling, masses in compounds of Tl, Pb, Bi, Po or At can be far off, and in our tests on two lead chalcogenides were about four times the measured ones or more."}, "notes": ["The distance to the next band is the least at one k-point, among the states within 0.1 eV of the edge.", "Spin–orbit coupling on its heavy atoms can change the masses markedly.", "The remaining notes are on the crystal's structure and ground state.", "Nearly all the compounds of Fr from which the hull is built are copies of like elements' compounds, so a missing competing phase is likelier than usual.", "The gap of a halide in r²SCAN+rVV10 is typically 25 to 35% too narrow, by our tests.", "With spin–orbit coupling a gap in r²SCAN+rVV10 is usually too narrow, so it needn't be nearer the real one than the gap without."], "structure": {"cell": {"a": 11.263}, "sites": [["Fr", "8c", 0.25, 0.25, 0.25], ["Tl", "4a", 0, 0, 0], ["Y", "4b", 0.5, 0.5, 0.5], ["Cl", "24e", 0.2678, 0, 0]], "relaxed_in": "r²SCAN+rVV10", "starting_structure": "a guess, made by putting other elements into another crystal's structure, with its cell estimated from like compounds, by learned potentials and a fit to DFT's volumes"}, "values": {"electron_mass_mₑ": 1.0, "electron_density_of_states_mass_mₑ": 2.6, "effective_density_of_conduction_states_at_300_K_per_cm3": 1e+20, "conduction_bottom_at": "L", "distance_to_the_next_conduction_band_eV": 0.15, "hole_mass_mₑ": 0.73, "hole_density_of_states_mass_mₑ": 1.7, "effective_density_of_valence_states_at_300_K_per_cm3": 5.6e+19, "valence_top_at": "L", "distance_to_the_next_valence_band_eV": 1.21}, "ground_state": {"method": "r²SCAN+rVV10", "program": "dft", "energy_above_hull_meV_per_atom": 19, "magnetic_order": "none"}, "run_times": {"this_property": ["r²SCAN+rVV10 single point with band energies (10 atoms, 3×3×3 k-mesh, bands at 16 k-points): 16 s on 4 vCPUs (Intel Xeon).", "r²SCAN+rVV10 single point with band energies, 4 runs (10 atoms, 3×3×3 k-mesh): from 15 s (bands at 80 k-points) to 42 s (bands at 320 k-points) on 16 vCPUs, summing to 1.7 min.", "BoltzTraP2, band interpolation and Boltzmann transport (10 atoms, 5 bands, 209 irreducible k-points): 4 s on 4 vCPUs (AMD EPYC).", "Together these used 28 vCPU-minutes."]}}